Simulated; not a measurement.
{"series": "Knocking Si, kicked with any ligands of its own, off Si(100)-(2×1), with one H on each dimer atom, along the normal, after a modification (2 in the cell, or 1.7 per nm²)", "what_changes": "the modifier, and with it the site", "about": "These values are gathered from the members' own records, and the series may have further members that aren't given here. A pair of members is compared in the methods that have both. The methods disagree on it if two put it in opposite orders, each by more than any stated margin, and it's otherwise too close to tell if one is within that margin. Signs are counted likewise. A percentage is null where the mean size is within the margin. Agreement between methods doesn't show that they're right.", "quantities": [{"quantity": "the least kick that takes it off, in eV", "methods_and_checks": ["Molecular dynamics in r²SCAN in VASP, on few k-points, with each threshold found to within 3%. Where surfaces are compared, each has one site, chosen for its few bonds to the host, and beside a foreign atom if any is. It needn't be the easiest site. A group's atoms all get the same velocity, and the threshold for a recoil of just one of them could be quite different. A sample was searched again in other functionals. Three thresholds in r²SCAN were checked against electron-beam damage. A threshold's largest part is the energy to free an atom, which was checked by 24 elements' cohesive energies, without zero-point or spin–orbit terms. In r²SCAN those are a mean of 0.36 eV (6%) off, and the differences between elements 0.51 eV (25%), of which 94% have the right sign. The three thresholds meet the marks that were set beforehand, but those differences miss theirs, of 20%, so a comparison between elemental solids is rough."], "members": [{"member": "H replaced by Br: SiBr from atom 64, with 3 bonds to Si", "note": "Si leaves. A weaker kick tears the group apart, so this doesn't show how strongly its leading atom is held. Its own record lists doubts.", "r²SCAN": 18.5}, {"member": "H replaced by Cl: SiCl from atom 69, with 3 bonds to Si", "note": "Its own record lists doubts.", "r²SCAN": 9.89}, {"member": "H replaced by F: SiF from atom 51, with 3 bonds to Si", "note": "After a weaker kick it comes back while moving fast sideways, and might then bounce off.", "r²SCAN": 8.46}, {"member": "H replaced by I: SiI from atom 65, with 3 bonds to Si", "note": "Si leaves. A weaker kick tears the group apart, so this doesn't show how strongly its leading atom is held. Its own record lists doubts.", "r²SCAN": 30.4}, {"member": "added HCl: SiH₂ from atom 66, with 2 bonds to Si", "r²SCAN": 6.29}, {"member": "added HF: SiF₂ from atom 68, with 2 bonds to Si", "r²SCAN": 5.71}]}, {"quantity": "the frozen removal energy, in eV", "methods_and_checks": ["In VASP, on few k-points. The energy to take the kicked atoms far away with every atom frozen, theirs and the slab's, as single points on the r²SCAN structure. The slab and the free atoms are each neutral, and each the lowest that a few starting spins led to. The other methods start from r²SCAN's electronic states, and only rVV10 has long-range dispersion. Nothing relaxes, so it's more than a desorption energy. It can't be measured."], "members": [{"member": "H replaced by Br: SiBr from atom 64, with 3 bonds to Si", "note": "Its own record lists doubts.", "r²SCAN": 6.41, "r²SCAN+rVV10": 6.65, "PBEsol": 6.42, "RPBE": 5.66, "HSE06": 6.48}, {"member": "H replaced by Cl: SiCl from atom 69, with 3 bonds to Si", "note": "Its own record lists doubts.", "r²SCAN": 6.3, "r²SCAN+rVV10": 6.54, "PBEsol": 6.27, "RPBE": 5.52, "HSE06": 6.37}, {"member": "H replaced by F: SiF from atom 51, with 3 bonds to Si", "r²SCAN": 6.41, "r²SCAN+rVV10": 6.58, "PBEsol": 6.41, "RPBE": 5.69, "HSE06": 6.47}, {"member": "H replaced by I: SiI from atom 65, with 3 bonds to Si", "note": "Its own record lists doubts.", "r²SCAN": 6.42, "r²SCAN+rVV10": 6.7, "PBEsol": 6.44, "RPBE": 5.64, "HSE06": 6.5}, {"member": "added HCl: SiH₂ from atom 66, with 2 bonds to Si", "r²SCAN": 5.12, "r²SCAN+rVV10": 5.32, "PBEsol": 5.08, "RPBE": 4.39, "HSE06": 5.08}, {"member": "added HF: SiF₂ from atom 68, with 2 bonds to Si", "r²SCAN": 3.65, "r²SCAN+rVV10": 3.88, "PBEsol": 3.5, "RPBE": 2.83, "HSE06": 3.57}], "agreement": {"margin": 0.1, "all methods": {"on_each_member's_sign": {"agree": 6, "disagree": 0}, "on_each_pair's_order": {"agree": 11, "disagree": 0, "too_close_to_tell": 4}}, "r²SCAN+rVV10 against r²SCAN": {"on_each_member's_sign": {"agree": 6, "disagree": 0}, "on_each_pair's_order": {"agree": 11, "disagree": 0, "too_close_to_tell": 4}, "mean_difference": 0.227, "mean_absolute_difference_as_percent_of_the_mean_size": 4.0, "mean_absolute_difference_in_changes_between_members_as_percent_of_their_mean_size": 3.8}, "PBEsol against r²SCAN": {"on_each_member's_sign": {"agree": 6, "disagree": 0}, "on_each_pair's_order": {"agree": 12, "disagree": 0, "too_close_to_tell": 3}, "mean_difference": -0.0317, "mean_absolute_difference_as_percent_of_the_mean_size": 0.7, "mean_absolute_difference_in_changes_between_members_as_percent_of_their_mean_size": 5.8}, "RPBE against r²SCAN": {"on_each_member's_sign": {"agree": 6, "disagree": 0}, "on_each_pair's_order": {"agree": 12, "disagree": 0, "too_close_to_tell": 3}, "mean_difference": -0.763, "mean_absolute_difference_as_percent_of_the_mean_size": 13.3, "mean_absolute_difference_in_changes_between_members_as_percent_of_their_mean_size": 3.8}, "HSE06 against r²SCAN": {"on_each_member's_sign": {"agree": 6, "disagree": 0}, "on_each_pair's_order": {"agree": 11, "disagree": 0, "too_close_to_tell": 4}, "mean_difference": 0.0267, "mean_absolute_difference_as_percent_of_the_mean_size": 1.2, "mean_absolute_difference_in_changes_between_members_as_percent_of_their_mean_size": 6.4}}}]}